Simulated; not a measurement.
{"formula": "Y2AgIn8", "space_group": "P4/mmm", "property": "optical response and colour of a metal", "method": {"name": "r²SCAN", "program": "dft", "known_error": "In our tests on 21 metals, its reflectance near 633 nm missed the measured one by 4 percentage points in the median, but by 19 to 28 in copper, TiN and AuAl₂, and in an earlier test by 38 in VN."}, "notes": ["The spectrum is that of independent particles, without local fields or spin–orbit coupling. The free electrons' damping isn't calculated, but taken as 0.1 eV. The transitions between bands are smeared by 0.1 eV, and their lifetimes, which would smooth peaks and dips, are left out.", "A reflectance is a flat surface's at normal incidence, and the colour is that of its mirror reflection in daylight. They and ε are means over polarisations. The film is free-standing and has that mean ε, and the sunlight is AM1.5G. The sphere is far smaller than the wavelength, and a value for a range is a mean over photon energy.", "The lowest plasmon is taken as the first energy at which ε₁ rises through zero with an ε₂ under 2, or under 5 if that zero is sharp. The strongest peak of energy loss can lie far higher. Over 8 eV ε₁ often grazes zero, so the plasmon can be many eV wide, and another zero could have counted. Its energy hasn't been tested against measurement."], "structure": {"cell": {"a": 4.749, "c": 11.987}, "sites": [["Y", "2g", 0, 0, 0.3154], ["Ag", "1a", 0, 0, 0], ["In", "2e", 0, 0.5, 0.5], ["In", "2h", 0.5, 0.5, 0.3103], ["In", "4i", 0, 0.5, 0.1307]], "relaxed_in": "r²SCAN", "starting_structure": "a calculated one from the Alexandria database"}, "values": {"unscreened_plasma_energy_of_free_electrons_eV": 4.92, "least_unscreened_plasma_energy_over_polarisations_eV": 4.0, "polarisation_of_plasmon_and_onset": "across c", "lowest_plasmon_eV": 11.83, "interband_onset_eV": null, "reflectance_percent": {"450 nm": 68, "550 nm": 70, "633 nm": 73, "650 nm": 73}, "permittivity_at_633_nm": {"ε1": -19, "ε2": 27}, "interband_ε2": {"0.5 eV": 107, "0.75 eV": 61, "1 eV": 45, "1.25 eV": 37, "1.5 eV": 35, "2 eV": 24, "3 eV": 11, "5 eV": 4.9}, "plasmonic_quality_−ε1/ε2_at_633_nm": 0.71, "colour_CIELAB": {"L*": 87, "a*": 1, "b*": 2, "C*": 2}, "sunlight_absorbed_by_an_opaque_piece_percent": 28, "daylight_through_a_10_nm_film_percent": 18, "width_of_hyperbolic_range_eV": 0.0, "absorption_of_a_small_sphere_in_water_um2_per_um3": {"400 to 700 nm": 12, "700 to 1350 nm": 3.4}, "mean_interband_ε2_from_800_to_2500_nm": 52}, "ground_state": {"method": "r²SCAN", "program": "dft", "energy_above_hull_meV_per_atom": 24, "magnetic_order": "none"}, "notes_on_the_results": {"notes": ["The free electrons' plasma energy is 4.92 eV (5.3 across c and 4.0 along c). The plasmon is given for light polarised across c, where the crystal conducts best. With the transitions between bands, the lowest plasmon lies at 11.83 eV, where that polarisation's ε₁ rises through zero and ε₂, with the free electrons' part, is 0.28.", "For light polarised across c, the ε₂ of the transitions between bands is already over 1 at 0.3 eV, the lowest energy that is looked at, so no onset is given. A clear window, in which it stays under 1 just above the plasmon, is looked for only where the plasmon lies under 5 eV.", "At 633 nm, depending on the polarisation, it reflects 72% across c and 74% along c, a contrast of 2 points.", "The absorption of a small sphere of it in water has no strong, clear peak between 0.5 and 5 eV, but rises to 88 μm² per μm³ by 5 eV. The sphere's plasmon needs ε₁ near −3.5 and a small ε₂."]}, "run_times": {"this_property": ["r²SCAN single point with independent-particle optics (11 atoms, 256 k-points, 128-point k-mesh for the optics, 160 bands, k·p interpolation between the k-points): 1.9 min on 4 vCPUs (AMD EPYC)."]}}